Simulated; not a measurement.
{"formula": "TiTa2O6", "space_group": "C2/m", "property": "Bader charges", "method": {"name": "r²SCAN+U (U = 1.4 eV on Ti), with Bader's analysis of the density", "program": "our DFT code", "known_error": "In our tests on over 100 crystals, our DFT code's and VASP's mean charges of an element differed by 0.01 e in the median, and by about 0.3 e at most, in perchlorates, where our DFT code's match a calculation with all the electrons."}, "notes": ["Sites are numbered by element in the order of the structure's list, and are given only where an element's atoms differ by 0.05 e or more.", "A Bader charge is not an oxidation state: in a salt it's usually smaller, and in an alloy it also counts how the atoms share the space.", "Our own script averages the atoms' charges, and gives any maximum of the density on a bond between two like atoms of a non-metal or metalloid to those atoms.", "The values leave out spin–orbit coupling.", "The remaining notes are on the crystal's structure and ground state.", "r²SCAN+U can choose the wrong magnetic order, or give one to a crystal that really has none.", "A U can give moments to a compound with one d electron that really has none, as it does the metal SrVO₃, and VO₂, whose ions really pair."], "structure": {"cell": {"a": 9.036, "b": 6.807, "c": 7.383, "beta": 114.06}, "sites": [["Ti", "4i", 0.3387, 0, 0.3366], ["Ta", "2a", 0, 0, 0], ["Ta", "2c", 0, 0, 0.5], ["Ta", "4i", 0.323, 0, 0.8147], ["O", "4g", 0, 0.2999, 0], ["O", "4i", 0.0903, 0, 0.2946], ["O", "4i", 0.2253, 0, 0.0228], ["O", "4i", 0.4305, 0, 0.64], ["O", "8j", 0.1702, 0.2099, 0.6703]], "relaxed_in": "r²SCAN+U (U = 1.4 eV on Ti)", "starting_structure": "a calculated one from the Materials Project"}, "values": {"mean_charges_e": {"Ti": 2.1, "Ta": 2.83, "O": -1.29}, "charges_of_unlike_sites_e": {"Ta1": 3.03, "Ta2": 2.57, "Ta3": 2.86}, "mean_basin_volumes_Å3": {"Ti": 8.0, "Ta": 9.7, "O": 12.7}}, "ground_state": {"method": "r²SCAN+U", "program": "our DFT code", "energy_above_hull_meV_per_atom": 35, "magnetic_order": "antiferromagnetic"}, "run_times": {"this_property": ["Our DFT code, r²SCAN+U single point with Bader charges (18 atoms, 196 k-points, spin-polarised): 40 s on 16 vCPUs (AMD EPYC)."]}}